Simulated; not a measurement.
{"formula": "RaEuSi4N7", "space_group": "P6_3mc", "property": "Mössbauer parameters", "of": {"nucleus": "151Eu"}, "method": {"name": "r²SCAN", "program": "dft", "known_error": "In our tests its isomer shifts missed 26 measured ones by 1.3 mm/s on average, of a range of 14."}, "notes": ["The parameters are for atoms at rest. Velocities are for the γ ray of 21.54 keV. The coupling is eQVzz, for the ground level's tabulated quadrupole moment Q of +903 mb (Stone, IAEA, INDC(NDS)-0833, 2021).", "The isomer shift is against EuF₃, from the density at the nucleus by a straight line that is fitted to the measured shifts of 26 sites. It spreads the shifts of Eu(II) about half as widely again as they are measured. For Eu(III) it has held only in oxides and a fluoride. Beside Cl and Br, r²SCAN left that ion partly divalent, and its shift 4 mm/s too low. We haven't compared this nucleus's calculated couplings with measured ones.", "Spin–orbit coupling is left out, which can move the gradients at and beside Eu. In our tests it moved some heavy elements' by next to nothing, and Bi's in Bi₂Se₃ by over half.", "The gradients are those of the magnetic state, whose order, uneven filling of the orbitals or slight distortion can give a site a gradient or an asymmetry that the structure's symmetry forbids.", "The remaining notes are on the crystal's structure and ground state.", "Nearly all the compounds of Ra from which the hull is built are copies of like elements' compounds, so a missing competing phase is likelier than usual.", "r²SCAN puts Eu's filled 4f levels too high, which narrows the gap of a compound of divalent Eu or closes it, and its volume can be 5% too small. It also binds trivalent Eu too weakly, by about 0.6 eV for each Eu atom beyond its usual error, in our test against measurement.", "Beside the open 4f shell of trivalent Ce, Eu or Yb, the gap in r²SCAN usually opens at the 4f levels, and was 4 to 8 times too narrow in our tests on five oxides.", "r²SCAN can choose the wrong magnetic order, or give one to a crystal that really has none."], "caution": "The crystal's structure or ground state is in some doubt; see the notes after the results.", "values": {"sites": {"Eu": {"isomer_shift_mm_per_s": 2.6, "quadrupole_coupling_mm_per_s": null}}}, "structure": {"cell": {"a": 6.126, "c": 9.999}, "sites": [["Ra", "2b", "1/3", "2/3", 0], ["Eu", "2b", "1/3", "2/3", 0.3736], ["Si", "2a", 0, 0, 0.454], ["Si", "6c", 0.1747, 0.8253, 0.6838], ["N", "2a", 0, 0, 0.2637], ["N", "6c", 0.1505, 0.8495, 0.5144], ["N", "6c", 0.4856, 0.5144, 0.7343]], "relaxed_in": "r²SCAN", "starting_structure": "a guess, made by putting other elements into another crystal's structure, with its cell estimated from like compounds, by learned potentials and a fit to DFT's volumes"}, "ground_state": {"method": "r²SCAN", "program": "dft", "energy_above_hull_meV_per_atom": 57, "magnetic_order": "ferromagnetic"}, "notes_on_the_results": {"notes": ["At Eu the calculation gives a quadrupole coupling eQVzz of +5.65 mm/s, from Vzz = +4.50 at 71° to its shortest bond (to N) and η = 0.93, with Vzz in 10²¹ V/m².", "No quadrupole coupling is given as a value, since the f shell isn't half full, and this calculation can't be relied on for which of its orbitals are filled.", "No hyperfine field is given, since in our tests at Eu and Gd its contact part was 3 to 8 times the whole measured field.", "The remaining notes are on the crystal's structure and ground state.", "Its Eu has a moment of about 6 μB, which marks it as trivalent, or nearly so. The real trivalent ion has no moment in its ground state, since its orbital moment, which is left out here, cancels its spin. r²SCAN also puts its one empty majority-spin 4f level at or just above the Fermi level, which closes any real gap or makes it far too narrow.", "A distortion to a lower symmetry strains the crystal by up to 0.4% and shifts atoms by up to 0.02 Å, which is averaged out in the structure that is given."]}, "run_times": {"this_property": ["r²SCAN single point with electric field gradients (26 atoms, 120 k-points, spin-polarised): 2.6 min on 16 vCPUs (Intel Xeon)."]}}